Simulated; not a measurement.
{"formula": "Nb13Au3", "space_group": "Amm2", "property": "Bader charges", "method": {"name": "r²SCAN, with Bader's analysis of the density", "program": "our DFT code", "known_error": "In our tests on over 100 crystals, our DFT code's and VASP's mean charges of an element differed by 0.01 e in the median, and by about 0.3 e at most, in perchlorates, where our DFT code's match a calculation with all the electrons."}, "notes": ["Sites are numbered by element in the order of the structure's list, and are given only where an element's atoms differ by 0.05 e or more.", "A Bader charge is not an oxidation state: in a salt it's usually smaller, and in an alloy it also counts how the atoms share the space.", "Our own script averages the atoms' charges, and gives any maximum of the density on a bond between two like atoms of a non-metal or metalloid to those atoms.", "Electrons between the atoms, as in an electride, count as an atom's unless the density has a maximum there.", "The values leave out spin–orbit coupling."], "structure": {"cell": {"a": 6.708, "b": 9.273, "c": 9.191}, "sites": [["Nb", "2a", 0, 0, 0], ["Nb", "2a", 0, 0, 0.4986], ["Nb", "2b", 0.5, 0, 0.015], ["Nb", "4c", 0.2486, 0, 0.2523], ["Nb", "4d", 0, 0.2393, 0.2499], ["Nb", "4e", 0.5, 0.2482, 0.7493], ["Nb", "8f", 0.2466, 0.2474, 0.0047], ["Au", "2b", 0.5, 0, 0.4964], ["Au", "4c", 0.2442, 0, 0.7563]], "relaxed_in": "r²SCAN", "starting_structure": "a calculated one from the Alexandria database"}, "values": {"mean_charges_e": {"Nb": 0.31, "Au": -1.32}, "charges_of_unlike_sites_e": {"Nb1": 0.31, "Nb2": 0.36, "Nb3": 0.31, "Nb4": 0.16, "Nb5": 0.32, "Nb6": 0.42, "Nb7": 0.3}, "mean_basin_volumes_Å3": {"Nb": 16.9, "Au": 22.2}}, "ground_state": {"method": "r²SCAN", "program": "our DFT code", "energy_above_hull_meV_per_atom": 37, "magnetic_order": "none"}, "notes_on_the_results": {"notes": ["The remaining notes are on the crystal's structure and ground state.", "The crystal lies 37 meV per atom above another structure of this formula, one built by analogy with a form of Nb₁₂IrAu₃, in space group Pmmm."]}, "run_times": {"this_property": ["Our DFT code, r²SCAN single point with Bader charges (16 atoms, 320 k-points): 34 s on 16 vCPUs (AMD EPYC)."]}}